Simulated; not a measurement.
{"formula": "SrPtF6", "space_group": "R-3m", "property": "spin–orbit splittings at the band edges", "method": {"name": "r²SCAN with spin–orbit coupling", "program": "dft", "known_error": "In our tests on 11 semiconductors with no atom heavier than tellurium, r²SCAN's split-off energies were typically 5% under the measured ones (in Carrier and Wei, arXiv:cond-mat/0403409), while its gaps are usually too narrow, and its spin splittings have had only one test against measurement (Sakano et al., arXiv:1205.3005)."}, "notes": ["The bands, and so the gap, were made self-consistent with spin–orbit coupling, with no atom moved.", "The crystal has an inversion, which with time reversal keeps every level twofold, so no band's spins are split.", "Coordinates of k are in the reciprocal axes of the conventional cell.", "The remaining notes are on the crystal's structure and ground state.", "In our tests on compounds of Rh, Ir, Pd, Pt or Au with oxygen or a halogen, the gap in r²SCAN was typically 30 to 50% narrower than HSE06's, which may itself be too wide.", "With spin–orbit coupling a gap in r²SCAN is usually too narrow, so it needn't be nearer the real one than the gap without."], "caution": "Some of these results are doubtful; see the notes after them.", "structure": {"cell": {"a": 7.232, "c": 7.043}, "sites": [["Sr", "3a", 0, 0, 0], ["Pt", "3b", 0, 0, 0.5], ["F", "18h", 0.119, 0.881, 0.6764]], "relaxed_in": "r²SCAN", "starting_structure": "a calculated one from the Alexandria database"}, "values": {"r²SCAN_gap_without_the_coupling_eV": 3.1, "r²SCAN_gap_with_the_coupling_eV": 2.85, "valence_top_at": "zone-boundary point k = (0, 1, 0.5)", "conduction_bottom_at": "Γ", "valence_spin_splitting_meV": 0, "valence_spin_splitting_coefficient_α_eV_Å": 0, "conduction_spin_splitting_meV": 0, "conduction_spin_splitting_coefficient_α_eV_Å": 0}, "ground_state": {"method": "r²SCAN", "program": "dft", "energy_above_hull_meV_per_atom": 9, "magnetic_order": "none"}, "notes_on_the_results": {"notes": ["Without the coupling, the valence edge at the zone-boundary point k = (0.5, 0.5, 0) has three levels within 524 meV. With it, the second pair of levels there lies 617 meV lower than the first, and the third 947 meV lower. The closest fit to one threefold level has a split-off energy of 680 meV, with the reverse of the coupling's sign in p orbitals. That doesn't count as a value, since levels so far apart may be unrelated, and fit by chance.", "Without the coupling, the conduction edge isn't a threefold level that lies clear of the other bands, so it gets no split-off energy.", "The remaining notes are on the crystal's structure and ground state.", "The crystal lies 9 meV per atom above another structure of this formula, one from our own calculations in space group R-3."]}, "run_times": {"this_property": ["r²SCAN+SOC single point with band energies (8 atoms, 100 k-points, with a search for the band edges over many further k-points): 11 s on 16 vCPUs (AMD EPYC)."]}}